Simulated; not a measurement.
{"formula": "Ag2In6Sn", "space_group": "C2/m", "property": "plasma frequency and Fermi velocity", "method": {"name": "r²SCAN", "program": "The DFT code and BoltzTraP2 26.3.1", "known_error": "In our tests on 28 metals, its plasma frequencies missed the measured ones by 13% in the median and were mostly too high, most of all in the magnets Fe and FeSn, at 1.7 and 2.6 times the measured."}, "notes": ["BoltzTraP2 interpolated the bands from 5763 irreducible k-points. The sums over the Fermi surface are at 300 K, without spin–orbit coupling. The plasma frequency is Drude's, unscreened. All electrons are taken to have one mean free path λ, which isn't calculated. Correlations that make electrons heavier are left out.", "The remaining notes are on the crystal's structure and ground state.", "r²SCAN puts grey tin, the reference for Sn, about 0.1 eV per atom too far below white tin, the metal (against the real difference in Mehl et al., arXiv:2010.07168). So a metal's formation energy can be about 0.1 eV too high for each Sn atom, as our fit to measured intermetallics also finds, with a wide scatter. That changes its energy above the hull only where elemental Sn is a competing phase."], "structure": {"cell": {"a": 8.752, "b": 4.587, "c": 11.855, "beta": 103.25}, "sites": [["Ag", "4i", 0.503, 0, 0.3719], ["In", "4i", 0.1312, 0, 0.2727], ["In", "4i", 0.1644, 0, 0.5768], ["In", "4i", 0.3727, 0, 0.1196], ["Sn", "2a", 0, 0, 0]], "relaxed_in": "r²SCAN", "starting_structure": "a calculated one from the Alexandria database"}, "values": {"plasma_frequency_eV": 6.06, "rms_fermi_velocity_1e5_m_per_s": 10.1, "resistivity_times_mean_free_path_1e-16_ohm_m2": 14.1, "lowest_plasma_frequency_eV": 5.85, "highest_plasma_frequency_eV": 6.33, "resistivity_times_mean_free_path_along_best_axis_1e-16_ohm_m2": 13.2, "resistivity_times_mean_free_path_along_worst_axis_1e-16_ohm_m2": 14.7}, "ground_state": {"method": "r²SCAN", "program": "dft", "energy_above_hull_meV_per_atom": 68, "magnetic_order": "none"}, "notes_on_the_results": {"notes": ["The plasma frequency is 6.33 eV normal to the ab plane, 5.99 along a and 5.85 along b, with a root mean square of 6.06. On their own k-mesh, these sums have 0.35 states per eV and atom at the Fermi level.", "The resistivity times λ is 13.2 × 10⁻¹⁶ Ω m² at 6° from c, 14.5 at 6° from the normal to the bc plane and 14.7 along b, with a harmonic mean of 14.1."]}, "run_times": {"this_property": ["r²SCAN single point with band energies, 13 runs (9 atoms, 200 k-points): from 13 s (bands at 86 k-points) to 53 s (bands at 1,441 k-points) on 16 vCPUs (AMD EPYC), summing to 6.0 min.", "BoltzTraP2, band interpolation and Boltzmann transport, 4 runs (9 atoms, 7 bands): from 13 s (86 irreducible k-points) to 51 s (1,990 irreducible k-points) on 4 vCPUs (AMD EPYC), summing to 1.8 min.", "BoltzTraP2, band interpolation and Boltzmann transport (9 atoms, 7 bands, 5,763 irreducible k-points): 2.4 min on 32 vCPUs (AMD EPYC).", "Together these used 3.0 vCPU-hours."]}}